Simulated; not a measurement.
{"formula": "Sr2Ag3AuSn4", "space_group": "P-4m2", "property": "optical response and colour of a metal", "method": {"name": "r²SCAN", "program": "dft", "known_error": "In our tests on 21 metals, its reflectance near 633 nm missed the measured one by 4 percentage points in the median, but by 19 to 28 in copper, TiN and AuAl₂, and in an earlier test by 38 in VN."}, "notes": ["The spectrum is that of independent particles, without local fields or spin–orbit coupling. The free electrons' damping isn't calculated, but taken as 0.1 eV. The transitions between bands are smeared by 0.1 eV, and their lifetimes, which would smooth peaks and dips, are left out.", "A reflectance is a flat surface's at normal incidence, and the colour is that of its mirror reflection in daylight. They and ε are means over polarisations. The film is free-standing and has that mean ε, and the sunlight is AM1.5G. The sphere is far smaller than the wavelength, and a value for a range is a mean over photon energy. The dip is the lowest clear local minimum from 390 to 750 nm, and its place is only rough.", "r²SCAN puts the filled d bands of Ag too high, so any transitions from them begin too low, in a true metal by some tenths of an eV.", "The lowest plasmon is taken as the first energy at which ε₁ rises through zero with an ε₂ under 2, or under 5 if that zero is sharp. The strongest peak of energy loss can lie far higher. Over 8 eV ε₁ often grazes zero, so the plasmon can be many eV wide, and another zero could have counted. Its energy hasn't been tested against measurement."], "values": {"unscreened_plasma_energy_of_free_electrons_eV": 5.3, "least_unscreened_plasma_energy_over_polarisations_eV": 4.6, "polarisation_of_plasmon_and_onset": "across c", "lowest_plasmon_eV": 11.71, "interband_onset_eV": null, "reflectance_percent": {"450 nm": 47, "550 nm": 37, "633 nm": 54, "650 nm": 56}, "permittivity_at_633_nm": {"ε1": -4.9, "ε2": 8.2}, "dip_in_reflectance": {"wavelength_nm": 540, "reflectance_percent": 36}, "interband_ε2": {"0.5 eV": 57, "0.75 eV": 35, "1 eV": 31, "1.25 eV": 18, "1.5 eV": 9.3, "2 eV": 7.5, "3 eV": 11, "5 eV": 5.0}, "plasmonic_quality_−ε1/ε2_at_633_nm": 0.61, "colour_CIELAB": {"L*": 71, "a*": 12, "b*": -4, "C*": 13}, "sunlight_absorbed_by_an_opaque_piece_percent": 36, "daylight_through_a_10_nm_film_percent": 45, "width_of_hyperbolic_range_eV": 0.0, "absorption_of_a_small_sphere_in_water_um2_per_um3": {"400 to 700 nm": 23, "700 to 1350 nm": 6.4}, "mean_interband_ε2_from_800_to_2500_nm": 28}, "structure": {"cell": {"a": 4.684, "c": 11.587}, "sites": [["Sr", "2g", 0, 0.5, 0.2391], ["Ag", "1a", 0, 0, 0], ["Ag", "2g", 0, 0.5, 0.6389], ["Au", "1b", 0.5, 0.5, 0], ["Sn", "1c", 0.5, 0.5, 0.5], ["Sn", "1d", 0, 0, 0.5], ["Sn", "2g", 0, 0.5, 0.872]], "relaxed_in": "r²SCAN", "starting_structure": "a calculated one from the Alexandria database"}, "ground_state": {"method": "r²SCAN", "program": "dft", "energy_above_hull_meV_per_atom": 24, "magnetic_order": "none"}, "notes_on_the_results": {"notes": ["The free electrons' plasma energy is 5.30 eV (5.6 across c and 4.6 along c). The plasmon is given for light polarised across c, where the crystal conducts best. That polarisation's ε₁ first rises through zero at 2.27 eV, but with an ε₂ of 8.3 that is too damped to count as a plasmon. The lowest zero that is sharp, or has little loss, is the plasmon at 11.71 eV.", "Up to 8 eV, the mean ε₂ of the transitions between bands has a local peak of 12 at 2.7 eV. For light polarised across c, the ε₂ of the transitions between bands is already over 1 at 0.3 eV, the lowest energy that is looked at, so no onset is given. A clear window, in which it stays under 1 just above the plasmon, is looked for only where the plasmon lies under 5 eV.", "At 633 nm, by axis, ε is −6.6 + 9.0i across c and −1.6 + 6.6i along c. Depending on the polarisation, it reflects 60% across c and 41% along c, a contrast of 19 points.", "Between 0.5 and 5 eV, a small sphere of it in water absorbs with its most prominent peak at 2.17 eV, where its cross-section for each volume is 27 μm² per μm³ and ε is −3.0 + 7.8i for the polarisation that absorbs most. By 5 eV that cross-section has risen further, to 102. The sphere's plasmon needs ε₁ near −3.5 and a small ε₂.", "From 2.42 eV to 3.41 eV, ε₁ is negative for one polarisation and positive for another, and that is the widest of several such stretches. But to count as hyperbolic it has to be larger in size than ε₂ in both, and no such range is 0.05 eV wide. Within that stretch it comes nearest at 2.80 eV, where ε is −2.7 + 11i across c and 2.9 + 12i along c."]}, "run_times": {"this_property": ["r²SCAN single point with independent-particle optics (10 atoms, 256 k-points, 128-point k-mesh for the optics, 159 bands, k·p interpolation between the k-points): 2.5 min on 4 vCPUs (AMD EPYC)."]}}